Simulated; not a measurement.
{"series": "CuCl* + H* → Cu* + HCl*, on the clean faces of conductors", "what_changes": "the face", "about": "These values are gathered from the members' own records, and the series may have further members that aren't given here. A pair of members is compared in the methods that have both. The methods disagree on it if two put it in opposite orders, each by more than any stated margin, and it's otherwise too close to tell if one is within that margin. Signs are counted likewise. A percentage is null where the mean size is within the margin. Agreement between methods doesn't show that they're right.", "quantities": [{"quantity": "the reaction's energy, in eV", "methods_and_checks": ["Plane-wave PAW DFT. rev-vdW-DF2 made the structures and vibrations, from starts that learned potentials proposed, and r²SCAN+rVV10, optB88-vdW and RPBE are single points on those structures. optB88-vdW is close kin to rev-vdW-DF2, so their agreement shows little, and RPBE has no dispersion, so it binds large fragments too weakly. A star marks what is adsorbed. Each fragment is alone in its cell on a clean face, where a film that grows is crowded and rough. Energies are electronic, with no zero-point energy unless they say so. Against 9 binding energies of H, O and small molecules on Ru, Rh and Ir, derived from measurements, the mean absolute error was 0.33 eV (29% of the mean size) in rev-vdW-DF2, 0.49 (43%) in r²SCAN+rVV10, 0.33 (29%) in optB88-vdW and 0.29 (25%) in RPBE. In rev-vdW-DF2, all of them were too strong. RPBE's error is mostly that of NH₃ and two alkanes, which it binds too weakly or not at all. In rev-vdW-DF2, 7 differences between them of over 0.2 eV (0.61 on average) were 25% off, and 100% had the right sign. So rev-vdW-DF2 missed our pass mark (0.2 eV and 25%, with differences under 50% off and 85% right in sign). Trends between faces are barely tested. No measured case had a halogen, a precursor or a large ligand, or was on Mo or a compound. In all 26 whole reactions that were checked against tabulated enthalpies (of metal halides, carbonyls and RuO₄), all four methods put the way from the gaseous precursor to the film too far uphill, by a mean 1.6 to 1.9 eV a molecule (47% to 57% of the mean size). Their spread doesn't show this error, and how it's shared among the steps is unknown."], "members": [{"member": "Cu(111)", "rev-vdW-DF2": 1.18, "r²SCAN+rVV10": 1.54, "optB88-vdW": 1.15, "RPBE": 0.9}, {"member": "η₂-CuAl(001)", "rev-vdW-DF2": 1.87, "r²SCAN+rVV10": 2.1, "optB88-vdW": 1.96, "RPBE": 1.82}, {"member": "θ-CuAl₂(001)", "note": "Cu* moves distant atoms of the slab by up to 0.63 Å, so its energy may include a change of the face itself.", "rev-vdW-DF2": 1.49, "r²SCAN+rVV10": 1.42, "optB88-vdW": 1.56, "RPBE": 1.4}, {"member": "θ-CuAl₂(101)", "rev-vdW-DF2": 1.38, "r²SCAN+rVV10": 1.69, "optB88-vdW": 1.39, "RPBE": 1.22}], "agreement": {"margin": 0.05, "all methods but RPBE": {"on_each_member's_sign": {"agree": 4, "disagree": 0}, "on_each_pair's_order": {"agree": 4, "disagree": 2}}, "all methods": {"on_each_member's_sign": {"agree": 4, "disagree": 0}, "on_each_pair's_order": {"agree": 4, "disagree": 2}}, "r²SCAN+rVV10 against rev-vdW-DF2": {"on_each_member's_sign": {"agree": 4, "disagree": 0}, "on_each_pair's_order": {"agree": 4, "disagree": 2}, "mean_difference": 0.208, "mean_absolute_difference_as_percent_of_the_mean_size": 16.4, "mean_absolute_difference_in_changes_between_members_as_percent_of_their_mean_size": 62.8}, "optB88-vdW against rev-vdW-DF2": {"on_each_member's_sign": {"agree": 4, "disagree": 0}, "on_each_pair's_order": {"agree": 6, "disagree": 0}, "mean_difference": 0.035, "mean_absolute_difference_as_percent_of_the_mean_size": 3.4, "mean_absolute_difference_in_changes_between_members_as_percent_of_their_mean_size": 19.3}, "RPBE against rev-vdW-DF2": {"on_each_member's_sign": {"agree": 4, "disagree": 0}, "on_each_pair's_order": {"agree": 6, "disagree": 0}, "mean_difference": -0.145, "mean_absolute_difference_as_percent_of_the_mean_size": 9.8, "mean_absolute_difference_in_changes_between_members_as_percent_of_their_mean_size": 34.9}}}, {"quantity": "the barrier, as the rise from the reactants to the highest of them, the top and the products, in eV", "methods_and_checks": ["Plane-wave PAW DFT. rev-vdW-DF2 made the structures and vibrations, from starts that learned potentials proposed, and r²SCAN+rVV10, optB88-vdW and RPBE are single points on those structures. optB88-vdW is close kin to rev-vdW-DF2, so their agreement shows little, and RPBE has no dispersion, so it binds large fragments too weakly. A star marks what is adsorbed. Each fragment is alone in its cell on a clean face, where a film that grows is crowded and rough. Energies are electronic, with no zero-point energy unless they say so. Against 15 barriers of small molecules on Ru, Rh, Ir and NiAl, derived from measurements (three are those of functionals that match molecular beams, one of them RPBE), the mean absolute error was 0.41 eV (46% of the mean size) in rev-vdW-DF2, 0.50 (55%) in r²SCAN+rVV10, 0.35 (39%) in optB88-vdW and 0.16 (18%) in RPBE. On average rev-vdW-DF2 put the 7 from the gas 0.56 eV (77%) too low, the 5 splittings on the surface 0.29 eV (31%) too low and the 3 recombinations 0.28 eV (22%) too high. In rev-vdW-DF2, 29 differences between them of over 0.2 eV (0.87 on average) were 58% off, and 86% had the right sign. So rev-vdW-DF2 missed our pass mark (0.2 eV and 25%, with differences under 50% off and 85% right in sign). RPBE met it. Trends between faces are barely tested. No measured case had a halogen, a precursor or a large ligand, or was on Mo or a silicide. In all 26 whole reactions that were checked against tabulated enthalpies (of metal halides, carbonyls and RuO₄), all four methods put the way from the gaseous precursor to the film too far uphill, by a mean 1.6 to 1.9 eV a molecule (47% to 57% of the mean size). Their spread doesn't show this error, and how it's shared among the steps is unknown."], "members": [{"member": "Cu(111)", "note": "On the lowest proposed path DFT couldn't converge this step's saddle, so the barrier is only an estimate, which may be too high or too low. ", "rev-vdW-DF2": 1.18, "r²SCAN+rVV10": 1.54, "optB88-vdW": 1.16, "RPBE": 1.0}, {"member": "η₂-CuAl(001)", "note": "On the lowest proposed path DFT couldn't converge this step's saddle, so the barrier is only an estimate, which may be too high or too low.", "rev-vdW-DF2": 1.89, "r²SCAN+rVV10": 2.1, "optB88-vdW": 2.01, "RPBE": 1.82}, {"member": "θ-CuAl₂(001)", "note": "Cu* moves distant atoms of the slab by up to 0.63 Å, so its energy may include a change of the face itself. The minimum just before the top, with the reactants side by side, lies 0.32 eV below them apart, so the barrier from there is that much higher.", "rev-vdW-DF2": 1.6, "r²SCAN+rVV10": 1.68, "optB88-vdW": 1.7, "RPBE": 1.41}, {"member": "θ-CuAl₂(101)", "rev-vdW-DF2": 1.56, "r²SCAN+rVV10": 1.81, "optB88-vdW": 1.61, "RPBE": 1.5}], "agreement": {"margin": 0.05, "all methods but RPBE": {"on_each_member's_sign": {"agree": 4, "disagree": 0}, "on_each_pair's_order": {"agree": 5, "disagree": 1}}, "all methods": {"on_each_member's_sign": {"agree": 4, "disagree": 0}, "on_each_pair's_order": {"agree": 5, "disagree": 1}}, "r²SCAN+rVV10 against rev-vdW-DF2": {"on_each_member's_sign": {"agree": 4, "disagree": 0}, "on_each_pair's_order": {"agree": 5, "disagree": 0, "too_close_to_tell": 1}, "mean_difference": 0.225, "mean_absolute_difference_as_percent_of_the_mean_size": 14.4, "mean_absolute_difference_in_changes_between_members_as_percent_of_their_mean_size": 40.6}, "optB88-vdW against rev-vdW-DF2": {"on_each_member's_sign": {"agree": 4, "disagree": 0}, "on_each_pair's_order": {"agree": 5, "disagree": 0, "too_close_to_tell": 1}, "mean_difference": 0.0625, "mean_absolute_difference_as_percent_of_the_mean_size": 4.7, "mean_absolute_difference_in_changes_between_members_as_percent_of_their_mean_size": 21.7}, "RPBE against rev-vdW-DF2": {"on_each_member's_sign": {"agree": 4, "disagree": 0}, "on_each_pair's_order": {"agree": 5, "disagree": 0, "too_close_to_tell": 1}, "mean_difference": -0.125, "mean_absolute_difference_as_percent_of_the_mean_size": 8.0, "mean_absolute_difference_in_changes_between_members_as_percent_of_their_mean_size": 23.0}}}]}